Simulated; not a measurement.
{"formula": "Cs2HgCdCl6", "space_group": "Fm-3m", "property": "electric field gradients and quadrupole couplings", "method": {"name": "r²SCAN+rVV10", "program": "dft", "known_error": "These runs use's own PAW data, which differ from the ground state's."}, "notes": ["The gradients are for atoms at rest. Vzz is the tensor's principal value of largest size. A coupling is the size of eQVzz/h, for the isotope's tabulated quadrupole moment Q (Stone, IAEA, INDC(NDS)-0833, 2021).", "Spin–orbit coupling is left out, which can move the gradients at and beside Hg. In our tests it moved some heavy elements' by next to nothing, and Bi's in Bi₂Se₃ by over half."], "caution": "The crystal's structure or ground state is in some doubt; see the notes after the results.", "structure": {"cell": {"a": 10.502}, "sites": [["Cs", "8c", 0.25, 0.25, 0.25], ["Hg", "4a", 0, 0, 0], ["Cd", "4b", 0.5, 0.5, 0.5], ["Cl", "24e", 0.2521, 0, 0]], "relaxed_in": "r²SCAN+rVV10", "starting_structure": "a calculated one from the Alexandria database"}, "values": {"sites": {"Cs": {"Vzz_1e21_V_per_m2": 0.0}, "Hg": {"Vzz_1e21_V_per_m2": 0.0}, "Cd": {"Vzz_1e21_V_per_m2": 0.0}, "Cl": {"Vzz_1e21_V_per_m2": 14.5, "asymmetry": 0.0, "Vzz_axis": "along ⟨100⟩ (along its bonds to Cd and Hg)", "isotope": "35Cl", "quadrupole_coupling_size_MHz": 28.7, "highest_NQR_line_MHz": 14.3}}}, "ground_state": {"method": "r²SCAN+rVV10", "program": "dft", "energy_above_hull_meV_per_atom": 7, "magnetic_order": "none"}, "notes_on_the_results": {"notes": ["Among the atoms of Cl, Vzz lies along 3 different directions.", "By Löwdin's projections in the DFT code, Cl's p orbital along the axis of Vzz holds 1.77 electrons, and the two across it 1.90 each on average. These counts move charge from anions to cations, so they compare only between sites with like neighbours, and to about 0.03 electron. In our tests an imbalance of under 0.2 electron followed the gradient poorly.", "The remaining notes are on the crystal's structure and ground state.", "The crystal's relaxation began in space group I4/mmm with 10 atoms in the primitive cell, and ended within 0.03 Å of the higher symmetry of space group Fm-3m.", "At its size, the gap in r²SCAN+rVV10 is typically 20 to 40% too narrow, by our tests, and can be under half the real one."]}, "run_times": {"this_property": ["r²SCAN+rVV10 single point with electric field gradients (10 atoms, 5×5×5 k-mesh): 9 s on 4 vCPUs (Intel Xeon).", "r²SCAN+rVV10 single point (10 atoms, 5×5×5 k-mesh): 23 s on 4 vCPUs (Intel Xeon).", "Together these used 2.1 vCPU-minutes."]}}